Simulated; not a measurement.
{"formula": "Nb4WIr5", "space_group": "P4/mmm", "property": "optical response and colour of a metal", "method": {"name": "r²SCAN", "program": "dft", "known_error": "In our tests on 21 metals, its reflectance near 633 nm missed the measured one by 4 percentage points in the median, but by 19 to 28 in copper, TiN and AuAl₂, and in an earlier test by 38 in VN."}, "notes": ["The spectrum is that of independent particles, without local fields or spin–orbit coupling. The free electrons' damping isn't calculated, but taken as 0.1 eV. The transitions between bands are smeared by 0.1 eV, and their lifetimes, which would smooth peaks and dips, are left out.", "A reflectance is a flat surface's at normal incidence, and the colour is that of its mirror reflection in daylight. They and ε are means over polarisations. The film is free-standing and has that mean ε, and the sunlight is AM1.5G. The sphere is far smaller than the wavelength, and a value for a range is a mean over photon energy.", "The lowest plasmon is taken as the first energy at which ε₁ rises through zero with an ε₂ under 2, or under 5 if that zero is sharp. The strongest peak of energy loss can lie far higher. Over 8 eV ε₁ often grazes zero, so the plasmon can be many eV wide, and another zero could have counted. Its energy hasn't been tested against measurement."], "values": {"unscreened_plasma_energy_of_free_electrons_eV": 7.29, "least_unscreened_plasma_energy_over_polarisations_eV": 6.32, "polarisation_of_plasmon_and_onset": "across c", "lowest_plasmon_eV": 13.61, "interband_onset_eV": null, "reflectance_percent": {"450 nm": 59, "550 nm": 57, "633 nm": 52, "650 nm": 52}, "permittivity_at_633_nm": {"ε1": 12, "ε2": 25}, "interband_ε2": {"0.5 eV": 43, "0.75 eV": 24, "1 eV": 16, "1.25 eV": 10, "1.5 eV": 12, "2 eV": 26, "3 eV": 26, "5 eV": 14}, "colour_CIELAB": {"L*": 80, "a*": -3, "b*": -3, "C*": 4}, "sunlight_absorbed_by_an_opaque_piece_percent": 36, "daylight_through_a_10_nm_film_percent": 13, "width_of_hyperbolic_range_eV": 0.0, "absorption_of_a_small_sphere_in_water_um2_per_um3": {"400 to 700 nm": 8.3, "700 to 1350 nm": 6.2}, "mean_interband_ε2_from_800_to_2500_nm": 18}, "structure": {"cell": {"a": 2.836, "c": 19.445}, "sites": [["Nb", "2g", 0, 0, 0.1998], ["Nb", "2g", 0, 0, 0.3998], ["W", "1a", 0, 0, 0], ["Ir", "1d", 0.5, 0.5, 0.5], ["Ir", "2h", 0.5, 0.5, 0.0957], ["Ir", "2h", 0.5, 0.5, 0.2997]], "relaxed_in": "r²SCAN", "starting_structure": "a calculated one from the Alexandria database"}, "ground_state": {"method": "r²SCAN", "program": "dft", "energy_above_hull_meV_per_atom": 25, "magnetic_order": "none"}, "notes_on_the_results": {"notes": ["The free electrons' plasma energy is 7.29 eV (7.7 across c and 6.3 along c). The plasmon is given for light polarised across c, where the crystal conducts best. That polarisation's ε₁ first rises through zero at 1.48 eV, but with an ε₂ of 13 that is too damped to count as a plasmon. The lowest zero that is sharp, or has little loss, is the plasmon at 13.61 eV.", "Up to 8 eV, the mean ε₂ of the transitions between bands has a local peak of 34 at 2.4 eV. For light polarised across c, the ε₂ of the transitions between bands is already over 1 at 0.3 eV, the lowest energy that is looked at, so no onset is given. A clear window, in which it stays under 1 just above the plasmon, is looked for only where the plasmon lies under 5 eV.", "At 633 nm, depending on the polarisation, it reflects 55% across c and 47% along c, a contrast of 8 points.", "Between 0.5 and 5 eV, a small sphere of it in water absorbs with its most prominent peak at 1.43 eV, where its cross-section for each volume is 12 μm² per μm³ and ε is −3.8 + 12i for the polarisation that absorbs most. By 5 eV that cross-section has risen further, to 40. The sphere's plasmon needs ε₁ near −3.5 and a small ε₂.", "From 2.47 eV to 4.70 eV, ε₁ is negative for one polarisation and positive for another. But to count as hyperbolic it has to be larger in size than ε₂ in both, and no such range is 0.05 eV wide. Within that stretch it comes nearest at 2.76 eV, where ε is −3.7 + 29i across c and 5.6 + 23i along c."]}, "run_times": {"this_property": ["r²SCAN single point with independent-particle optics (10 atoms, 484 k-points, 242-point k-mesh for the optics, 178 bands, k·p interpolation between the k-points): 2.3 min on 4 vCPUs (AMD EPYC)."]}}